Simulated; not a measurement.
{"formula": "Mg2NbPd9", "space_group": "P4/mmm", "property": "electric field gradients and quadrupole couplings", "method": {"name": "r²SCAN", "program": "dft", "known_error": "In our tests on 74 crystals, 83 quadrupole couplings of various elements lay typically 10% from the measured ones, and within 25% four times in five, though small ones can be far off."}, "caution": "Some of these results are doubtful; see the notes after them.", "structure": {"cell": {"a": 3.932, "c": 11.824}, "sites": [["Mg", "2g", 0, 0, 0.3362], ["Nb", "1a", 0, 0, 0], ["Pd", "1c", 0.5, 0.5, 0], ["Pd", "2e", 0, 0.5, 0.5], ["Pd", "2h", 0.5, 0.5, 0.3297], ["Pd", "4i", 0, 0.5, 0.1617]], "relaxed_in": "r²SCAN", "starting_structure": "a calculated one from the Alexandria database"}, "values": {"sites": null}, "ground_state": {"method": "r²SCAN", "program": "dft", "energy_above_hull_meV_per_atom": 17, "magnetic_order": "none"}, "notes_on_the_results": {"notes": ["The gradients are for atoms at rest. Vzz is the tensor's principal value of largest size, in 10²¹ V/m², and η its asymmetry. C_Q is the size of eQVzz/h, for ⁹³Nb, which has spin 9/2 and Q = −320 mb (Stone, IAEA, INDC(NDS)-0833, 2021). A site's number counts its element's sites in the structure's order. None is given as a value, since a gradient at Nb didn't settle.", "The gradient at Nb didn't settle, since its Vzz of about −0.44 changes by 0.16 on a coarser mesh of k-points.", "Vzz at other sites: Mg +0.20, Pd1 −8.98, Pd2 +3.76, Pd3 −3.52, Pd4 −7.51.", "At another element's site that isn't called unsure, a coarser mesh of k-points may change the gradient by up to a quarter, or by 0.04 × 10²¹ V/m² where it is small."]}, "run_times": {"this_property": ["r²SCAN single point with electric field gradients (12 atoms, 1,014 k-points): 13 s on 16 vCPUs (AMD EPYC).", "r²SCAN single point with electric field gradients (12 atoms, 486 k-points): 26 s on 4 vCPUs (AMD EPYC).", "Together these used 5.2 vCPU-minutes."]}}